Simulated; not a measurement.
{"formula": "SbO(AsO4)", "space_group": "P2_12_12_1", "property": "point defect", "of": {"defect": "Sb on As's site"}, "method": {"name": "r²SCAN supercell at one k-point, searched from several starting structures in PBEsol, relaxed in VASP, given its energies by single points in our DFT code, corrected for its size, and set against HSE06's band edges", "program": "VASP 6.6.1 for the supercells' structures, with our DFT code for their energies, our DFT code for the band edges and the permittivity, and pydefect 0.10.1 for the correction", "known_error": "This sort of defect wasn't checked systematically, but donors' levels deeper than 0.1 eV were 0.4 eV from measured ones on average, and anion vacancies' 0.6 eV, and localised holes were up to 0.8 eV too deep; formation energies were 0.5 eV off for Schottky and Frenkel pairs, nearly all in halides, and a like calculation of neutral oxygen vacancies was 0.8 eV off. All those tests but the oxygen vacancies' had VASP's energies for the supercells, and not our DFT code's. The cells weren't relaxed again in our DFT code, which would usually change the energies only slightly. A capture's relaxation and emission peak are more sensitive to that."}, "notes": ["Charges from +2 to −2 were calculated, in a supercell of 56 atoms whose images lie 9.8 Å apart. There, at one mean-value k-point, away from Γ, VASP relaxed 17 defect structures with PBEsol, and then, with r²SCAN, the best at each charge that the defect held. A relaxation stops, often at its first step in the second functional, once it is predicted to gain under 4 meV more in the first or 8 meV in the second, and that gain is counted. One that runs out of steps may have up to 50 meV left. The size correction (after Kumagai and Oba) uses a static permittivity of 6.5 to 8.4 by axis.", "The remaining notes are on the crystal's structure and ground state.", "The gap in r²SCAN is typically 20 to 30% too narrow, by our tests."], "caution": "Some of these results are doubtful; see the notes after them.", "values": {"host_band_gap_eV": 3.97, "stable_charges": [1, 0], "transition_levels": [{"charges": "+1/0", "above_valence_band_eV": 1.0, "below_conduction_band_eV": 2.97, "kind": "hole localised at the defect"}], "formation_energy_with_fermi_level_at_valence_band_top_eV": {"+1": -0.05, "0": 0.95}, "formation_energy_with_fermi_level_in_mid_gap_eV": 0.95, "growth_for_these_energies": {"favours_the_defect": "most", "chemical_potentials_from_elements_at_0_K_eV": {"Sb": -2.3, "As": -1.93}, "in_equilibrium_with": ["O₂ gas at 1000 K and 1 bar", "solid SbO₂ from the Materials Project"]}, "opposite_growth": {"chemical_potentials_from_elements_at_0_K_eV": {"Sb": -2.71, "As": -1.51}, "in_equilibrium_with": ["O₂ gas at 1000 K and 1 bar", "solid AsO₂ from the Materials Project"], "adds_to_formation_energy_eV": 0.82}, "unpaired_electrons": {"+1": 1, "0": 0}, "capture_of_a_carrier": {"charge_before": 1, "captures": "electron", "zero_phonon_line_eV": 2.97, "relaxation_energy_eV": 1.13, "mean_phonon_energy_meV": 56, "huang_rhys_factor": 20.3, "classical_barrier_to_nonradiative_capture_eV": 0.75, "emission_peak_if_radiative_eV": 1.84, "emission_width_at_300_K_eV": 0.66}}, "structure": {"cell": {"a": 4.923, "b": 8.789, "c": 9.215}, "sites": [["Sb", "4a", 0.1171, 0.152, 0.3972], ["As", "4a", 0.1069, 0.5291, 0.7879], ["O", "4a", 0.0503, 0.5011, 0.9675], ["O", "4a", 0.0797, 0.8243, 0.0283], ["O", "4a", 0.1778, 0.6123, 0.2454], ["O", "4a", 0.1869, 0.0201, 0.8061], ["O", "4a", 0.2226, 0.706, 0.7494]], "relaxed_in": "r²SCAN", "starting_structure": "a calculated one from the Materials Project"}, "ground_state": {"method": "r²SCAN", "program": "our DFT code", "energy_above_hull_meV_per_atom": 0, "magnetic_order": "none"}, "notes_on_the_results": {"notes": ["Aligned by the mean electrostatic potential, HSE06's valence-band top lies 0.89 eV below r²SCAN's, and its conduction-band bottom 0.34 eV above r²SCAN's, whose gap is 2.74 eV with the supercell's settings. These values leave out spin–orbit coupling, which hardly changes the ground state's gap. Unless it is said below, a deep level stays put while those edges move, so its depth changes by that edge's shift.", "The formation energies and levels are from single points in our DFT code with r²SCAN, at the same k-point, on the structures that VASP relaxed: the perfect cell's and the defect's at charges of +2, +1 and 0, and also as the trapped hole distorts it. The elements' energies are our DFT code's too, as the chemical potentials are. The structures, the spins, the orbitals that decide which states count and the relaxation that follows a capture are VASP's. So are r²SCAN's own gap and band edges above, and the energy by which the perfect crystal traps a carrier, which therefore compares only roughly with the energies here.", "At the level (+1/0) the hole is localised on a single O (one with 2 Sb neighbours). Its energy is taken from the orbital that it empties, in the distorted cell with that orbital filled, since r²SCAN would spread it out, and moves with the valence-band top from r²SCAN to HSE06.", "At a charge of 0, it has 4 O at 1.87 Å, where As had 4 O at 1.69 Å. At a charge of +1 the defect has the localised hole. 79% of its orbital is on one O. The O's 2 bonds to Sb, of 1.93 Å, lengthen by 0.12 Å.", "At a charge of +1 the defect can capture an electron from the conduction-band bottom, which frees 2.97 eV. The atoms then move, by 2.6 amu^½ Å in mass-weighted distance, and give 1.13 eV to phonons, so the emission peaks at 1.84 eV. Of that relaxation, 0.35 eV is the correction for the cell's size, mostly for the ions' polarisation beyond it. The motion and its forces are only those within the cell. By the forces that set off that motion, the phonons' mean energy is 56 meV, and so the Huang–Rhys factor is 20. That makes the band 0.59 eV wide at half its height in the cold, and 0.66 eV at 300 K. The two states' parabolas cross 0.75 eV up, which is the classical barrier to capture without light. Any error in HSE06's gap passes into these energies. Stiff modes rule the phonons' mean energy, so the Huang–Rhys factor is a lower bound. In our tests in GaN, this method's emission peaks were 0.15 to 0.9 eV too low.", "By this method a hole also traps itself in the perfect crystal, by 0.86 eV, so no more than the rest of its depth binds it to the defect.", "With the Fermi level at the valence-band top, the formation energy is 1.28 eV at a charge of +2. By these runs that charge is never stable, and in a larger cell the defect may not keep it.", "O₂ is taken as no richer than at 1000 K and 1 bar, and all else is at 0 K. With the Fermi level less than 0.05 eV above the valence-band top its energy is below zero, so it would form until it had pushed the Fermi level back.", "By this method, the last hole at a charge of +1 is bound hardly more deeply, if at all, than one that traps itself in the perfect crystal, which gains 0.86 eV with its self-interaction avoided. So it may belong or pass to the host, and that charge may not be stable. An electron that might trap itself beside it wasn't sought. Only the nearest neighbours are listed, so longer bonds may be left out. HSE06 often makes so wide a gap too narrow, by a few tenths of an eV or, in the widest, by over 2 eV, so levels may lie further from one edge or both than is given, and one just inside the true gap may be missed. The edges' error also passes into the formation energies of charged states, and of those with a shallow or localised carrier.", "The remaining notes are on the crystal's structure and ground state.", "Only estimates put some other structures of this formula higher, so one may still be lower. They rest partly on a stored DFT result in our DFT code's r²SCAN+rVV10, shifted by a fit to the scale of our DFT code's r²SCAN, and partly on a structure that a learned potential relaxed, and DFT didn't."]}, "run_times": {"this_property": ["Our DFT code, r²SCAN single point, 6 runs: from 14 s (56 atoms, 1 k-point) to 53 s (56 atoms, 1 k-point, spin-polarised, charged cell) on 4 vCPUs, summing to 2.5 min.", "Our DFT code, HSE06 single point with band energies (28 atoms, 45 k-points, bands at 1 k-point): 3.5 min on 16 vCPUs (AMD EPYC).", "Our DFT code, r²SCAN single point with band energies, 2 runs (28 atoms, 54 k-points): 37 s (bands at 4 k-points) and 42 s (bands at 12 k-points) on 4 vCPUs.", "Our DFT code, r²SCAN DFPT Γ-point phonons, permittivity and Born charges with their ground state (28 atoms, 54 k-points, further k-points of its own for the field's response): 2.5 min on 16 vCPUs (AMD EPYC).", "pydefect, finite-size charge corrections, 22 runs: 2 to 6 s each on 4 vCPUs (AMD EPYC), summing to 70 s.", "Its runs, timed or not, include those on the perfect crystal, and any on an element, but not those behind its hull of competing phases."]}}